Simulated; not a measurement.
{"formula": "Fe3O4", "space_group": "Imma", "property": "the thermal expansion, the Grüneisen parameter, and the volume and bulk modulus when warm", "method": {"name": "quasi-harmonic phonons, starting from the crystal as relaxed in r²SCAN+U (U = 2.5 eV on Fe)", "program": "The DFT code; the learned potential PET-OMat", "settings": {"functional": "r2SCAN+U", "axes": false}, "run_in": "r²SCAN+U", "as_run": ["Thermal expansion, quasi-harmonic to first order, in the DFT code with r²SCAN+U. The expansion isn't settled, since the crystal is unstable near the volume that zero-point motion gives it, with an imaginary mode of 305i cm⁻¹ at q = (1/2, 1/2, 1/2), which has 67% of its kinetic energy on O. In a magnet that may only mean that small shifts of the atoms put the electrons in another state, or in a metal that the functional overstates the moments. Here q is in the reciprocal axes of the conventional cell."], "in_general": "Phonons at a few wavevectors are calculated with the crystal pulled and pushed, after relaxing it in the chosen functional. Grüneisen's relation gives the expansion, at the volume of 0 K. Further anharmonicity and magnetic disorder are left out. For 50 simple crystals at 300 K, PBEsol and r²SCAN were typically 5–10% off measurement, and one time in ten a quarter off (Adachi, 2009; Corruccini and Gniewek, 1961; others). The DFT code gives the forces and stresses. Our own scripts take the compliance and the phonons by finite differences, and sum over the modes. Learned potentials, on structures that they relaxed, usually guide the choice of wavevectors and swelling."}, "structure": {"cell": {"a": 5.914, "b": 5.979, "c": 8.506}, "sites": [["Fe", "4a", 0, 0, 0], ["Fe", "4c", 0.25, 0.25, 0.25], ["Fe", "4e", 0, 0.25, 0.6309], ["O", "8h", 0, 0.0041, 0.2382], ["O", "8i", 0.2358, 0.25, 0.9982]], "relaxed_in": "r²SCAN+U (U = 2.5 eV on Fe)", "starting_structure": "a measured one from the Crystallography Open Database"}, "values": {"mean_linear_thermal_expansion_at_300_K_by_r²SCAN+U_in_10⁻⁶/K": null, "mean_linear_thermal_expansion_from_300_to_1000_K_by_r²SCAN+U_in_10⁻⁶/K": null, "mean_Grüneisen_parameter_at_300_K_by_r²SCAN+U": null, "thermal_pressure_coefficient_at_300_K_by_r²SCAN+U_in_MPa/K": null, "Reuss_bulk_modulus_at_300_K_by_r²SCAN+U_in_GPa": null, "heat_capacity_at_constant_pressure_at_300_K_by_r²SCAN+U_in_J/(K·mol_of_atoms)": null, "volume_at_300_K_with_vibrations_by_r²SCAN+U_in_Å³_per_atom": null, "mean_linear_thermal_expansion_at_300_K_in_the_full_quasi-harmonic_approximation_by_r²SCAN+U_in_10⁻⁶/K": null, "share_of_the_positive_part_of_the_expansion_at_300_K_that_modes_with_a_negative_Grüneisen_parameter_cancel_by_r²SCAN+U_in_%": null}, "notes_on_the_results": {"notes": ["Thermal expansion, quasi-harmonic to first order, in the DFT code with r²SCAN+U. The expansion isn't settled, since the crystal is unstable near the volume that zero-point motion gives it, with an imaginary mode of 305i cm⁻¹ at q = (1/2, 1/2, 1/2), which has 67% of its kinetic energy on O. In a magnet that may only mean that small shifts of the atoms put the electrons in another state, or in a metal that the functional overstates the moments. Here q is in the reciprocal axes of the conventional cell."]}, "run_times": {"this_calculation": ["The learned potential PET-OMat, relaxation, and quasi-harmonic phonons in supercells (14-atom unit cell): 1.8 min on 4 vCPUs (AMD EPYC).", "r²SCAN+U single point, 30 runs (spin-polarised): from 19 s (14 atoms, 7×7×7 k-mesh) to 3.5 h (56 atoms, 100 k-points) on 16 vCPUs, summing to 16 h.", "r²SCAN+U single point, 2 runs (56 atoms, 100 k-points, spin-polarised): 73 min to 3.0 h each on 32 vCPUs (AMD EPYC).", "r²SCAN+U single point, with its SCF unconverged, 7 runs (56 atoms, 100 k-points, spin-polarised): 72 min to 3.3 h each on 16 vCPUs, summing to 15 h.", "Together these used 626 vCPU-hours."]}}